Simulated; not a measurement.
{"formula": "LiYbS2", "space_group": "R-3m", "property": "electronic permittivity and Born charges", "method": {"name": "HSE06 perturbation theory, with the ions held, on the structure from r²SCAN, in its magnetic order and averaged over that order's domains", "program": "dft", "known_error": "In our tests of HSE06 on 15 magnetic insulators, beside four in which it gave no value or didn't finish, the electronic permittivity was typically 6% from the measured one, and no crystal's mean error was much over 10%, except in two compounds of Eu, whose values were 20 and 51% too high."}, "notes": ["HSE06, or a U, can also open a gap in a crystal that is really a metal, and an insulator's response then doesn't apply to it.", "The indices and the reflectance, at normal incidence, hold well below the gap and above the vibrations, and the polarisability is by Clausius and Mossotti's relation. A single permittivity is a mean over directions, and the single index and the reflectance follow from the mean electronic permittivity. The principal indices are listed lowest first, and the birefringence is their spread.", "Tensors have x along a and y in the plane of a and b, and a Born tensor is that of the atom at its site's listed position, with a row for each direction of the field.", "The structure's stability wasn't tested in HSE06.", "The remaining notes are on the crystal's structure and ground state.", "r²SCAN binds trivalent Yb too weakly, by about 0.6 eV for each Yb atom beyond its usual error, and divalent YbCl₂ by 0.4, in our tests against measurement. It also puts Yb's filled 4f levels too high, which narrows the gap of a compound of divalent Yb or closes it.", "r²SCAN can give a metal moments that are too large, or that the real one lacks, and can choose the wrong order."], "caution": "Some of these results are doubtful; see the notes after them.", "structure": {"cell": {"a": 3.878, "c": 18.126}, "sites": [["Li", "3a", 0, 0, 0], ["Yb", "3b", 0, 0, 0.5], ["S", "6c", 0, 0, 0.2491]], "relaxed_in": "r²SCAN", "starting_structure": "a calculated one from the Materials Project"}, "values": {"electronic_permittivity": 5.3, "refractive_index": 2.3, "principal_refractive_indices": [2.166, 2.367, 2.367], "birefringence": 0.201, "reflectance_below_the_gap": 0.155, "electronic_polarisability_Å3_per_formula_unit": 11.1, "electronic_permittivity_tensor": [[5.6, 0, 0], [0, 5.6, 0], [0, 0, 4.69]], "born_charges_e": [{"site": "Li", "mean": 1.38, "tensor": [[1.26, 0, 0], [0, 1.26, 0], [0, 0, 1.64]]}, {"site": "Yb", "mean": 3.42, "tensor": [[4.0, 0, 0], [0, 4.0, 0], [0, 0, 2.25]]}, {"site": "S", "mean": -2.4, "tensor": [[-2.63, 0, 0], [0, -2.63, 0], [0, 0, -1.94]]}]}, "ground_state": {"method": "r²SCAN", "program": "dft", "energy_above_hull_meV_per_atom": 36, "magnetic_order": "antiferromagnetic"}, "notes_on_the_results": {"notes": ["The crystal has no gap in r²SCAN, and a separate run found one of 2.25 eV in HSE06. That gap is without spin–orbit coupling, which could narrow or close it.", "Where the gap without exact exchange is narrow or closed, as it is here, HSE06's electronic permittivity can be far off.", "The remaining notes are on the crystal's structure and ground state.", "With an open 4f shell on Yb, the crystal may really have a gap: in our tests r²SCAN left none in NaYbS₂, to which HSE06 gave 2.2 eV."]}, "run_times": {"this_property": ["HSE06 single point (8 atoms, 60 k-points, spin-polarised): 3.5 min on 16 vCPUs (AMD EPYC).", "HSE06 DFPT permittivity and Born charges with their ground state (8 atoms, 60 k-points, 120-point k-mesh for the field's response in a reduced basis, 504-point k-mesh for the sum of the electric susceptibility, 18-point k-mesh for the exact exchange in that response, spin-polarised): 55 min on 32 vCPUs (AMD EPYC).", "Together these used 30 vCPU-hours."]}}